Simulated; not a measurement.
{"material": "amorphous Ge₂₆As₅Te₄₄Se₂₅", "family": "infrared chalcogenide glasses", "design": {"base": "Te", "second": "As", "second_percent": 5, "third": "Ge", "third_percent": 26, "fourth": "Se", "fourth_percent": 25}, "nominal_atomic_percent": {"As": 5.0, "Ge": 26.0, "Se": 25.0, "Te": 44.0}, "method": "A learned potential (a NEP) cooled 6 melts of about 100 atoms (starting temperature 1200 K) at 0.7 K/ps, under 0.3 GPa, and another, PET-MAD, annealed them. r²SCAN+rVV10 then relaxed each glass's atoms and volume at 0 K. The melts were cooled under a load, which was chosen to bring six trial glasses near their measured densities. So fast a quench leaves more disorder than a real glass has, and the composition may really crystallise or unmix. The cells were relaxed in r²SCAN+rVV10 at one k-point, without spin, first by VASP and then more tightly by our DFT code, which moved a cell's atoms by up to 0.57 Å. The density, the neighbours, the spectrum and HSE06's levels are our DFT code's, of the cells as it left them. The moduli, the formation energy and any dielectric constant are VASP's, of the cells as VASP had left them. A cell counts as relaxed if no force is over 0.15 eV/Å. A learned potential proposes how the ions follow a strain or a field, and directions in which it slides are pinned. That can leave one cell's modulus a fifth too high. The moduli are Voigt's averages, an upper bound. Neighbours are counted within 0.4 Å of the sum of their covalent radii but not across four-membered rings, and their means are over the atoms. The mean bond length averages each kind of bond's median. The formation energy is from the elements' crystals and molecules, whose runs had their own cutoff and k-meshes, with no correction. The electrons' responses are plain r²SCAN's. The spectrum is our DFT code's, of independent electrons on a 2×2×2 mesh, with the empty bands raised by HSE06's shift. Tauc's line is fitted where α is 100,000 to 400,000 per cm. The index is at 1550 nm, from that spectrum alone. The index leaves out the defects' absorption, below the Tauc gap or under 0.25 eV in r²SCAN. From that cut up to the foot of the range of Tauc's fit, or to 0.2 eV above the cut if that is higher, ε₂ is capped by a curve of Tauc's form, (1 − cut/E)², which is scaled to meet the spectrum there, so that ε₂ falls to zero with no step. That shape is a choice. The index's standard error holds the cut and the cap still. A nearly gapless cell's index can be a fifth from the others'. In plain r²SCAN the mean gap of the cells is 0.57 eV at Γ, but 0.46 eV on the spectrum's mesh, so a gap at Γ can overstate a cell's band gap.", "check_against_measurements": {"summary": "Against measurements on chalcogenide films and glasses, this method's mean error, and its root-mean-square error in a change, were: density 3% low and 4% (32 cases, and 1 with no value); Young's modulus 14% low and 20% (32 cases); index 7% high and 11% (18 cases); dielectric constant κ 4% high and 24% (8 cases, and 2 with no value); Tauc gap 22% low and 29% (27 cases). Over amorphous materials of all sorts, they were 1% high and 2% for 50 bond lengths, and 1% high and 13% for 53 coordination numbers. Between like materials the Tauc gap did no better than predicting no change. There were too few cases to judge dielectric constant κ. No formation energy or thermal conductivity was compared. The check didn't have the cap on the spectrum, or our DFT code's relaxation, spectra and levels, so the errors with those are untested.", "properties": {"density": {"bar": "met", "least_change_taken_as_resolved": "10%"}, "Young's modulus": {"bar": "missed, with an error in a change of 20%, against a bar of 13% and 44% for predicting no change", "least_change_taken_as_resolved": "22%"}, "refractive index": {"bar": "missed, with an error in a change of 11%, against a bar of 3.5% and 22% for predicting no change", "least_change_taken_as_resolved": "13%"}, "mean bond length": {"bar": "missed, with an error in a change of 2.7% among films, against a bar of 2% and 22% for predicting no change", "least_change_taken_as_resolved": "4%"}, "mean coordination number": {"bar": "missed, with an error in a change of 13% (15% among films), against a bar of 10% and 69% for predicting no change", "least_change_taken_as_resolved": "17%"}}, "failed": {"Tauc gap, between like materials": "an error in a change of 29%, against a bar of 9% and 24% for predicting no change"}}, "density_g_per_cm3": {"mean": 4.998, "standard_error": 0.034, "cells": 6}, "youngs_modulus_gpa": null, "refractive_index": {"mean": 3.49, "standard_error": 0.05, "cells": 6}, "static_dielectric_constant": {"mean": 18.722, "standard_error": 0.52, "cells": 3}, "tauc_gap_ev": {"mean": 0.841, "standard_error": 0.028, "cells": 6}, "mean_coordination": {"mean": 2.613, "standard_error": 0.015, "cells": 6}, "mean_bond_length_angstrom": {"mean": 2.558, "standard_error": 0.003, "cells": 6}, "formation_energy_ev_per_atom": {"mean": -0.028, "standard_error": 0.004, "cells": 6}, "reuss_lower_bound_on_youngs_modulus_gpa": null, "neighbours": {"As": {"As": {"number": 0.133, "median_distance_angstrom": 2.474}, "Ge": {"number": 0.533, "median_distance_angstrom": 2.489}, "Se": {"number": 0.733, "median_distance_angstrom": 2.426}, "Te": {"number": 1.6, "median_distance_angstrom": 2.638}}, "Ge": {"As": {"number": 0.103, "median_distance_angstrom": 2.489}, "Ge": {"number": 0.179, "median_distance_angstrom": 2.492}, "Se": {"number": 1.737, "median_distance_angstrom": 2.391}, "Te": {"number": 1.821, "median_distance_angstrom": 2.62}}, "Se": {"As": {"number": 0.147, "median_distance_angstrom": 2.426}, "Ge": {"number": 1.807, "median_distance_angstrom": 2.391}, "Te": {"number": 0.1, "median_distance_angstrom": 2.654}}, "Te": {"As": {"number": 0.182, "median_distance_angstrom": 2.638}, "Ge": {"number": 1.076, "median_distance_angstrom": 2.62}, "Se": {"number": 0.057, "median_distance_angstrom": 2.654}, "Te": {"number": 0.841, "median_distance_angstrom": 2.803}}}, "spectrum": {"note": "Near and below the gap it includes the defect states that so fast a quench leaves. There one cell's transition can dominate, and so coarse a mesh can exaggerate it.", "photon_energy_ev": [0.3, 0.8, 1.3, 1.8, 2.3, 2.8, 3.3, 3.8], "epsilon_2": [0.0, 0.371, 3.856, 7.353, 9.763, 10.818, 10.501, 9.781]}, "each_cells_hse06_gap_between_levels_at_gamma_ev": [0.57, 0.981, 0.833, 0.831, 0.887, 1.053], "hse06_shift_of_the_spectrum_ev": 0.371, "each_cells_refractive_index": [3.419, 3.528, 3.645, 3.596, 3.42, 3.32], "notes_on_the_results": {"why_null": "Values of youngs_modulus_gpa and reuss_lower_bound_on_youngs_modulus_gpa that aren't known to be sound are left out.", "remarks": ["Cell 1 gave no response to a field. As VASP had left it, its gap in r²SCAN is under 0.25 eV, which is too narrow for a finite field.", "HSE06's highest filled and lowest empty levels at Γ may be a defect's.", "HSE06's shift is how much further apart it puts the six levels on each side of the gap, on average, than r²SCAN does.", "Tauc's line is fitted to the cells' mean r²SCAN spectrum of independent electrons, raised by HSE06's shift, where α is 100,000 to 400,000 cm⁻¹.", "The cells that have a spectrum have a mean density of 4.998 g/cm³.", "The index depends on the place and the shape of its cut. With a linear ramp from 0.2 eV below the cut to 0.2 eV above it, in place of the cap, it would be 3.564."]}, "run_times": ["melt and quench on a learned NEP in LAMMPS, and an anneal on PET-MAD-S 1.6, 6 runs (99 to 101 atoms): 901 to 1,135 s each on 4 vCPUs (AMD EPYC).", "r²SCAN+rVV10 relaxation in our DFT code, 6 runs (99 to 101 atoms): 279 to 475 s each on 8 vCPUs (Intel Xeon).", "r²SCAN optical spectrum and HSE06 levels in our DFT code, 6 runs (99 to 101 atoms): 132 to 213 s each on 16 vCPUs (AMD EPYC, Intel Xeon)."]}